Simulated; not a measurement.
{"film": "amorphous InGaZnO₄ of low density (5.53 g/cm³)", "defect": "an added H₂ molecule", "series": "H₂ molecules in amorphous InGaZnO₄ of low density (5.53 g/cm³), from site to site", "method": "Plane-wave PAW DFT in our DFT code, at the one k-point (¼, ¼, ¼) and at the film's own fixed lattice. r²SCAN found the structures, with the middle of a smooth cutoff at 330 eV in the searches and then at 540 eV. HSE06, DD-PBE0 and HISS are single points at those structures, at 510 eV. DD-PBE0 has 1/ε∞ = 0.292 of exact exchange, by the film's calculated ε∞, and HISS is a double range-separated hybrid. An even number of electrons was relaxed without spin, and then tested for a lower magnetic state in r²SCAN, but in the hybrids only at saddles with a narrow gap. \"HSE06, relaxed\" is no single point, but has each structure converged again in HSE06. At each charge DFT relaxed starting structures about the site, and for a full shell that stayed there a learned potential proposed more. The lowest form at the site was taken, which needn't be the lowest in the cell. Where hops were searched, it then settled, step by step, into any lower minimum that it reaches with its electrons kept, either over less than 0.2 eV or, if that minimum is no hop away, by a way no higher than its lowest hop. Values are for the settled form unless they say otherwise. Only intact H₂ was searched, and a split pair may lie lower. Its turning is treated as a harmonic vibration, which is crude in a wide void. A formation energy has the Fermi level at the conduction edge, counts O from ½O₂ and H from ½H₂ at rest, and has Kumagai and Oba's correction for a charge's images. A level (q/q′) is the Fermi level at which those charges tie. Levels are counted from the same method's conduction edge in the perfect cell, with its atoms at rest, so a negative one is in the gap and a positive one in the band. That edge is at Γ, from a 2×2×2 mesh. Electrons that spread over more than a quarter of the atoms are the band's, and give no value. Atoms' shares and charges, lengths and harmonic wavenumbers are r²SCAN's. A free energy adds the ideal gas and three modes for each atom that comes or goes, and no other change in the film's vibrations or edges. To see whether the glass itself had relaxed, each full shell's form was undone, with any missing O put back in the best of up to 25 holes. A form one hop away wasn't, and may include such a gain. It's the end of one of the lowest few hops, and others may end lower. In, Ga and Zn count as bonded to O within 2.65, 2.35 and 2.5 Å, and to H within 2.45, 2.2 and 2.25. A bond to O is broken or made if it passes that by 0.15 Å on both sides. Coordinates are in Å from the O, the vacant site, the H or the middle of two H.", "film's_making": "The film is modelled by 8 cubic, periodic and stoichiometric cells of 168 atoms, with no surface and no hydrogen of their own. A learned potential cooled each from a melt, at 10 K/ps from 1,900 to 700 K, in a swollen box that it then released, which left it less dense, with wider voids. r²SCAN relaxed the cells to zero pressure, though a cube keeps a shear stress of about 1 GPa, and aged them: it put a vacancy (neutral, and +2) or a proton at each O, or a hydride beside each metal atom, relaxed, undid that and relaxed again, and kept any form that was over 0.04 eV lower with no O–O or metal–metal bond. A wider search can still find lower ones. A sputtered or ALD film isn't made so, and its structure may differ.", "known_errors": "At 34 sites r²SCAN's search was repeated with twice the effort and another seed. Of their 60 forms, 49 kept their energy within 0.05 eV. Seven came out lower, by up to 0.4 eV (about 30% of r²SCAN's gap), and four higher, by up to 0.75. Forms in five compositions were relaxed again in cells eight times as large, in r²SCAN at the lower cutoff and with no new search. Some bare vacancies then gave their electrons to the band, and fell by 0.4 to 1.5 eV (30% of r²SCAN's gap or more), so the small cell can hold forms that a film wouldn't. They were all three neutral ones whose filled level lay within 0.3 eV of the conduction edge, three of 13 from there to 0.7, and seven of nine at +1 within 0.6, but none of 13 deeper forms. With electrons kept at the defect, 39 levels moved by 0.05 eV (root mean square; 4% of that gap), and 81 formation energies by 0.06, but 20 others, in which more than five atoms move over 0.5 Å, by 0.18 (15%). At the same structures, 16 r²SCAN levels differed in VASP by 0.04 eV, and 40 formation energies by 0.07 (root mean squares; 3 and 5% of the gap). From each method's conduction edge, 29 levels lay on average 0.57 eV higher in r²SCAN than in the RPA with G₀W₀'s edge, and 0.40 higher in HSE06 (19 and 14% of G₀W₀'s gap). DD-PBE0's and HISS's differed from the RPA's by 2 and 5% of it (root mean squares), though their gaps are 17% wider.", "lab_check": "We found no measured energy of H₂ in such a film, so that is unchecked. In crystalline ZnO, r²SCAN's harmonic H–H stretch was 1.4% under the one that measured lines imply.", "cell": {"atoms": "In24 Ga24 Zn24 O96", "side_Å": 12.94, "film's_density_g/cm³": 5.53}, "site": "cell 2, site 116, an O that was chosen beside its cell's widest void", "cell's_gap_eV": {"r²SCAN": 1.25, "HSE06": 2.41, "DD-PBE0": 3.51, "HISS": 3.3, "HSE06, relaxed": 2.49}, "charges": [{"charge": "0", "starting_structures": "33, of which 6 went to another place or bonding", "hydrogen_is": "one H on metal and a hydroxyl", "hydrogen": [{"nearest_O_Å": 0.976, "next_O_Å": 2.65, "between_those_O_Å": 2.84, "nearest_O's_metals": "Ga at 2.01 Å (5 O), Zn at 2.02 Å (5 O), Ga at 2.21 Å (5 O)", "other_H_Å": 1.827, "Bader_charge_e": 0.58}, {"nearest_O_Å": 2.616, "its_metals": "Zn at 1.59 Å (3 O)", "other_H_Å": 1.827, "Bader_charge_e": -0.43}], "from_the_chosen_site_Å": 2.73, "film's_change": {"furthest_move": "Zn by 0.61 Å", "move_over_0.5_Å": "1 Zn", "bonds_broken": "1 Zn–O", "bonds_made": "1 Zn–O"}, "atoms_within_3.5_Å_xyz": "H 0.19 0.53 -0.72; H -0.19 -0.53 0.72; O -0.31 1.16 -1.28; Zn 0.84 -1.72 0.47; Ga -2.21 0.77 -0.77; O 2.56 -0.91 0.93; O -1.71 2.33 0.53; Zn -1.82 1.12 2.15; O 1.72 2.50 0.18; O -2.94 -0.01 0.78; Ga -0.08 3.04 -0.16; O -2.46 -0.78 -1.84; O 0.30 -3.18 -0.64; Zn 0.59 1.08 -3.08; O 2.63 0.72 -1.94", "H's_wavenumbers_cm⁻¹": [3532, 1654, 907, 815, 553, 513], "formation_energy_eV": {"r²SCAN": -0.19, "HSE06": -0.13, "DD-PBE0": -0.15, "HISS": -0.17, "HSE06, relaxed": -0.13}, "to_add_for_a_free_energy_eV": {"for its H, against 0.05 bar of H₂": {"100 °C": 0.72, "250 °C": 0.96, "400 °C": 1.2}}}], "notes": ["At charge 0, it settled outside the places or the bonding that were searched, and the values are for where it went."], "note_on_the_runs": "A run of rough relaxations has up to four, with the time of all and the steps of the longest.", "run_times": ["rough r²SCAN relaxations of a search, in our DFT code, 12 runs (168 to 170 atoms): 43 to 578 s each on 8 vCPUs (AMD EPYC, Intel Xeon).", "relaxations with a learned potential, and not DFT (170 atoms): 9 s on one shared H100.", "r²SCAN relaxation and single point, in our DFT code, 2 runs (168 to 170 atoms): 222 to 327 s each on 8 vCPUs (AMD EPYC).", "single points in HSE06, DD-PBE0, HISS, with the search for lower states, in our DFT code, 2 runs (168 to 170 atoms): 39 to 53 s each on one H200.", "HSE06 relaxation and single point, in our DFT code, 2 runs (168 to 170 atoms): 19 to 26 s each on one H200.", "r²SCAN force constants by finite differences, in our DFT code (170 atoms): 533 s on 8 vCPUs (AMD EPYC).", "the molecule H₂ in each method, in our DFT code (2 atoms): 53 s on one H200.", "single points in r²SCAN, HSE06, DD-PBE0, HISS, with the search for lower states, in our DFT code (168 atoms): 119 s on one H200.", "single points in HSE06, with the search for lower states, in our DFT code (168 atoms): 36 s on one H200."]}